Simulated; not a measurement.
{"property": "hyperfine couplings of a paramagnetic defect, as ESR and ENDOR would see them", "host": "monoclinic ZrO₂", "formula": "ZrO2", "defect": "Ga on a site of Zr", "symbol": "Ga_Zr", "charge": 1, "spin_S": "1", "method": "Every coupling is calculated by DFT, and not measured, in the plane-wave PAW program VASP 6.6.1 (a patched build), with the tensors as in Szász, Hornos, Marsman and Gali (Phys. Rev. B 88, 075202). Each is under its method's name: the screened hybrid HSE06; DD-PBE0, an unscreened hybrid with a share of 1/ε∞ = 0.206 of exact exchange (with ε∞ from r²SCAN in our DFT code); the meta-GGA r²SCAN; or the GGA PBEsol. With less exact exchange a trapped carrier tends to spread further. The cell has 144 sites, on r²SCAN's lattice from our DFT code, with the Γ point alone, a cutoff of 405 eV and the PAW files Ga_d_GW, O and Zr_sv_GW. The starting structure and the spin came from an earlier search over sites, shapes and spins, in r²SCAN and HSE06 in our DFT code. HSE06 relaxed it at that spin, aiming at forces under 0.05 eV/Å. Each method was then made self-consistent at that one structure and spin, from HSE06's orbitals. The contact term includes VASP's perturbative term for the core's polarisation at O, which VASP finds with a GGA's potential in every method. It leaves out the frozen core's polarisation at Ga and Zr. No zero-field splitting is given, since this method can't give one for spins on heavier atoms or on separate anions. The calculation is scalar-relativistic, with no spin–orbit coupling, and so has no g shift and no orbital term. It has no vibrations either. Nuclear spins, moments and abundances are from EasySpin's table, after Stone (IAEA INDC(NDS)-0658 and 0650).", "lab_check": "For nuclei other than transition-metal guests' own, the method passed its check against 73 measured couplings of 45 centres: HSE06's median error in a coupling's size was 7%, with 65 within 30%. DD-PBE0's was 7%, r²SCAN's 10% and PBEsol's 19%. HSE06's median error in 16 measured quadrupole couplings' sizes was 8%, and 58 of 71 centres had the point group of their source's model. Signs weren't checked, and many of the measured values were read from abstracts or from others' tables. Another 8 measured centres have no finished calculation.", "known_error": "In tests in HSE06 on a few centres, the largest coupling of the atom with the most spin changed by up to 7% in a cell twice as large (5 centres, in SiC, AlN, Si₃N₄ and HfO₂), by up to 3% with a higher cutoff and finer grids (9 centres), and by under 1% when relaxed further (10). In the first two of those tests, weaker couplings changed by up to 11% and 6%. All of those were at the Γ point. For five more centres in smaller cells of InGaZnO₄, In₂O₃ and ZnO, three of them at a mean-value point, the higher cutoff and finer grids changed none by over 4%. In narrower gaps the spin reaches further, and the errors are larger: for Se⁺ in Si, in PBEsol, 512 sites on a mesh changed the nearest Si's coupling by about 20%, and a weaker one by over a factor of two. Each PAW file was tested on a few small radicals or free ions, against all-electron X2C in PySCF in the same functional, with the coupling's operator by our own code. Each isotope below has VASP's error in a for the worst test with s-like spin, and for the worst with pure p or d spin, whose a comes from polarisation alone, where there was such a test. Those errors are percentages of the all-electron HSE06 value, and a positive one lies on the side away from zero. With p or d spin, much of r²SCAN's and PBEsol's difference from HSE06 in a is this error in the core's treatment, so b and the atoms' spins compare the functionals more fairly. The field gradients weren't tested in that way. Quadrupole couplings of B, Zn, Ga, Ge and In may be somewhat off. Searching 61 defects again, with three times the random moves, found a lower state at 7 of their 183 stable charges (4%).", "definitions": "Couplings are for H = S·A·I, with the state's whole spin S, and include the sign of the isotope's magnetic moment. The isotropic part a is the contact term. The axial part b is half of the dipolar principal value of largest size, so an axial tensor has a + 2b along its axis and a − b across it. At g = 2, 28.0 MHz splits a line by 1 mT. Vzz is the electric field gradient's principal value of largest size, and η is |Vxx − Vyy|/|Vzz|. In the methods other than HSE06, b and Vzz are from the principal values whose axes lie nearest to HSE06's. An atom's spin is the net spin, in electrons, of all the space that is nearer to it than to any other atom, so a vacancy's is shared among its neighbours. The parts by angular momentum are those within its PAW sphere, which misses much of a diffuse orbital and can take in some of a neighbour's. Places are in Å from the defect's middle. They and the axes are in the Cartesian frame of the primitive cell below. A small v is a vacancy.", "notes": ["The search met a lower state, at this charge or another, in which the host had rearranged further or another defect had formed. That state wasn't taken as a start.", "A small a of Zr is rough, and wasn't used in finding the point group. The couplings were calculated with VASP's fine grid doubled. "], "structure_in_HSE06": {"in_words": "One Ga lies 0.31 Å from a 7-fold site of Zr, with 5 O at 1.89 to 2.13 Å.", "atoms_as_element_x_y_z_spin": ["Ga 0.00 0.00 0.00 -0.01", "O -1.72 0.72 -0.31 0.07", "O 0.63 1.10 1.44 0.00", "O 1.23 -1.32 -0.82 0.05", "O 1.02 1.31 -1.16 0.00", "O -1.18 -1.64 0.69 0.90", "O -0.83 -0.93 -2.25 0.70", "O 1.14 -1.48 1.89 0.01", "O -0.45 -1.74 -4.39 0.24"]}, "spin_on_all_atoms_by_element": {"HSE06": {"Ga": -0.01, "O": 2.07, "Zr": -0.06}, "DD-PBE0": {"Ga": -0.01, "O": 2.07, "Zr": -0.06}, "r²SCAN": {"Ga": -0.01, "O": 2.08, "Zr": -0.06}, "PBEsol": {"Ga": -0.01, "O": 2.07, "Zr": -0.06}}, "isotopes": {"⁶⁹Ga": {"I": "3/2", "γ/2π_MHz/T": 10.248, "Q_barn": 0.171, "natural_abundance_percent": 60.108, "tests_on_radicals": {"with s-like spin": {"all_electron_a_in_HSE06_MHz": 1783, "VASP's_error_percent": {"HSE06": -1, "r²SCAN": -3, "PBEsol": 0}}, "with pure p spin": {"all_electron_a_in_HSE06_MHz": -310, "VASP's_error_percent": {"HSE06": 22, "r²SCAN": 31, "PBEsol": 5}}, "VASP's_error_in_b_in_HSE06_percent": -2}}, "¹⁷O": {"I": "5/2", "γ/2π_MHz/T": -5.774, "Q_barn": -0.0256, "natural_abundance_percent": 0.038, "tests_on_radicals": {"with s-like spin": {"all_electron_a_in_HSE06_MHz": -275, "VASP's_error_percent": {"HSE06": 3, "r²SCAN": 15, "PBEsol": 6}}, "with pure p spin": {"all_electron_a_in_HSE06_MHz": -58.8, "VASP's_error_percent": {"HSE06": 5, "r²SCAN": 69, "PBEsol": 19}}, "VASP's_error_in_b_in_HSE06_percent": 2}}, "⁹¹Zr": {"I": "5/2", "γ/2π_MHz/T": -3.975, "Q_barn": -0.176, "natural_abundance_percent": 11.22, "tests_on_radicals": {"with pure d spin": {"all_electron_a_in_HSE06_MHz": 241, "VASP's_error_percent": {"HSE06": 16, "r²SCAN": 58}}, "with s-like spin": {"all_electron_a_in_HSE06_MHz": -255, "VASP's_error_percent": {"HSE06": -12, "r²SCAN": -9, "PBEsol": -10}}, "VASP's_error_in_b_in_HSE06_percent": 0}}}, "about_the_shells": "No symmetry was imposed on the runs. The approximate point group has those of the crystal's operations that keep the nearby atoms within 0.07 Å (0.2 Å in a flexible network, if its bonds match), and the main spins and their couplings within 15%, in HSE06 or on a mesh if one was run. Spins and tensors are averaged over it, since the supercell and its k-point often have less symmetry than the defect. Where they split like nuclei by more than that, the group found is too low. A shell is the nuclei of one element that lie about as far from the defect's middle and whose principal values match within about 5% of the largest, by symmetry or by chance. Its values are their mean, and its place, neighbours and axis are those of one of them. Only the defect's own atoms, those with the most spin and the most strongly coupled are given, and none that lies nearly as close to the defect's image in the next cell. The values are for one frozen structure, whose spin can be gathered on fewer atoms than ESR finds. A real centre that hops or tunnels between like distortions shows their average, and one on another of the host's sites may differ.", "approximate_point_group": "C1", "shells": [{"nucleus": "⁶⁹Ga", "count": 1, "role": "the defect's own", "place_Å": "0.00 0.00 0.00", "from_the_nearest_atom_with_the_most_spin_Å": 2.13, "neighbours": "5 O at 1.89 to 2.13 Å", "spin_on_each_atom": {"HSE06": -0.01, "DD-PBE0": -0.009, "r²SCAN": -0.011, "PBEsol": -0.008}, "spin_in_its_sphere_in_HSE06": {"s": -0.006, "p": -0.009, "d": 0.001}, "isotropic_a_MHz": {"HSE06": -47.8, "DD-PBE0": -46.8, "r²SCAN": -47.8, "PBEsol": -40.9}, "axial_b_MHz": {"HSE06": 0.55, "DD-PBE0": 0.55, "r²SCAN": 0.59, "PBEsol": 0.57}, "principal_values_in_HSE06_MHz": [-48.8, -47.9, -46.7], "axis_of_b_in_HSE06": "0.41 0.09 0.91", "quadrupole_coupling_eQVzz/h_MHz": {"HSE06": 24.9, "DD-PBE0": 24.7, "r²SCAN": 23.6, "PBEsol": 22.4}, "η_in_HSE06": 0.84}, {"nucleus": "¹⁷O", "count": 1, "role": "the one with the most spin in HSE06", "place_Å": "-1.18 -1.64 0.69", "neighbours": "1 Ga at 2.13 Å and 2 Zr at 2.28 to 2.36 Å", "spin_on_each_atom": {"HSE06": 0.895, "DD-PBE0": 0.874, "r²SCAN": 0.81, "PBEsol": 0.636}, "spin_in_its_sphere_in_HSE06": {"s": 0.013, "p": 0.708}, "isotropic_a_MHz": {"HSE06": -23.8, "DD-PBE0": -21.9, "r²SCAN": -47.5, "PBEsol": -11.4}, "core's_part_of_a_in_HSE06_MHz": 56.0, "axial_b_MHz": {"HSE06": -64.5, "DD-PBE0": -63.2, "r²SCAN": -58.8, "PBEsol": -43.1}, "principal_values_in_HSE06_MHz": [-153, 41.6, 39.9], "axis_of_b_in_HSE06": "-0.62 0.71 0.33", "quadrupole_coupling_eQVzz/h_MHz": {"HSE06": -14.4, "DD-PBE0": -14.1, "r²SCAN": -12.8, "PBEsol": -8.35}, "η_in_HSE06": 0.28}, {"nucleus": "¹⁷O", "count": 1, "place_Å": "-0.83 -0.93 -2.25", "from_the_nearest_atom_with_the_most_spin_Å": 3.04, "neighbours": "2 Zr at 2.06 to 2.11 Å and 1 O at 2.32 Å", "spin_on_each_atom": {"HSE06": 0.697, "DD-PBE0": 0.676, "r²SCAN": 0.637, "PBEsol": 0.554}, "spin_in_its_sphere_in_HSE06": {"s": 0.011, "p": 0.581}, "isotropic_a_MHz": {"HSE06": -22.6, "DD-PBE0": -20.4, "r²SCAN": -40.4, "PBEsol": -12.2}, "core's_part_of_a_in_HSE06_MHz": 46.5, "axial_b_MHz": {"HSE06": -53.9, "DD-PBE0": -52.4, "r²SCAN": -49.5, "PBEsol": -40.3}, "principal_values_in_HSE06_MHz": [-130, 32.0, 30.6], "axis_of_b_in_HSE06": "0.15 0.14 0.98", "quadrupole_coupling_eQVzz/h_MHz": {"HSE06": -12.3, "DD-PBE0": -11.9, "r²SCAN": -10.9, "PBEsol": -8.65}, "η_in_HSE06": 0.24}, {"nucleus": "¹⁷O", "count": 1, "place_Å": "-0.45 -1.74 -4.39", "from_the_nearest_atom_with_the_most_spin_Å": 5.13, "neighbours": "3 Zr at 2.08 to 2.18 Å and 1 O at 2.32 Å", "spin_on_each_atom": {"HSE06": 0.24, "DD-PBE0": 0.25, "r²SCAN": 0.257, "PBEsol": 0.267}, "spin_in_its_sphere_in_HSE06": {"s": 0.007, "p": 0.208}, "isotropic_a_MHz": {"HSE06": -20.4, "DD-PBE0": -19.1, "r²SCAN": -25.3, "PBEsol": -13.3}, "core's_part_of_a_in_HSE06_MHz": 17.0, "axial_b_MHz": {"HSE06": -19.9, "DD-PBE0": -20.5, "r²SCAN": -20.9, "PBEsol": -20.5}, "principal_values_in_HSE06_MHz": [-60.2, -0.76, -0.33], "axis_of_b_in_HSE06": "-0.31 0.48 0.82", "quadrupole_coupling_eQVzz/h_MHz": {"HSE06": -3.39, "DD-PBE0": -3.59, "r²SCAN": -3.73, "PBEsol": -3.79}, "η_in_HSE06": 0.33}, {"nucleus": "¹⁷O", "count": 1, "place_Å": "-1.72 0.72 -0.31", "from_the_nearest_atom_with_the_most_spin_Å": 2.62, "neighbours": "1 Ga at 1.89 Å and 2 Zr at 2.14 to 2.15 Å", "spin_on_each_atom": {"HSE06": 0.073, "DD-PBE0": 0.082, "r²SCAN": 0.107, "PBEsol": 0.146}, "spin_in_its_sphere_in_HSE06": {"s": 0.002, "p": 0.066}, "isotropic_a_MHz": {"HSE06": -6.75, "DD-PBE0": -6.6, "r²SCAN": -9.6, "PBEsol": -5.28}, "core's_part_of_a_in_HSE06_MHz": 5.44, "axial_b_MHz": {"HSE06": 3.45, "DD-PBE0": 3.77, "r²SCAN": 4.74, "PBEsol": 5.89}, "principal_values_in_HSE06_MHz": [-11.9, -8.44, 0.15], "axis_of_b_in_HSE06": "0.90 0.23 0.36", "quadrupole_coupling_eQVzz/h_MHz": {"HSE06": -3.55, "DD-PBE0": -3.45, "r²SCAN": -3.03, "PBEsol": -2.52}, "η_in_HSE06": 0.5}, {"nucleus": "¹⁷O", "count": 1, "place_Å": "1.23 -1.32 -0.82", "from_the_nearest_atom_with_the_most_spin_Å": 2.86, "neighbours": "1 Ga at 1.98 Å and 3 Zr at 2.24 to 2.41 Å", "spin_on_each_atom": {"HSE06": 0.053, "DD-PBE0": 0.055, "r²SCAN": 0.064, "PBEsol": 0.07}, "spin_in_its_sphere_in_HSE06": {"s": 0.001, "p": 0.048}, "isotropic_a_MHz": {"HSE06": -3.44, "DD-PBE0": -3.01, "r²SCAN": -4.17, "PBEsol": -0.99}, "core's_part_of_a_in_HSE06_MHz": 3.99, "axial_b_MHz": {"HSE06": -4.17, "DD-PBE0": -4.31, "r²SCAN": -4.84, "PBEsol": -5.28}, "principal_values_in_HSE06_MHz": [-11.8, 1.65, -0.18], "axis_of_b_in_HSE06": "0.98 0.01 0.21", "quadrupole_coupling_eQVzz/h_MHz": {"HSE06": -2.82, "DD-PBE0": -2.8, "r²SCAN": -2.66, "PBEsol": -2.35}, "η_in_HSE06": 0.3}, {"nucleus": "⁹¹Zr", "count": 1, "place_Å": "0.41 -2.54 -2.55", "from_the_nearest_atom_with_the_most_spin_Å": 3.72, "neighbours": "7 O at 2.06 to 2.27 Å", "spin_on_each_atom": {"HSE06": -0.021, "DD-PBE0": -0.02, "r²SCAN": -0.02, "PBEsol": -0.016}, "spin_in_its_sphere_in_HSE06": {"s": -0.004, "p": -0.001, "d": -0.016}, "isotropic_a_MHz": {"HSE06": 6.9, "DD-PBE0": 6.6, "r²SCAN": 6.58, "PBEsol": 5.43}, "axial_b_MHz": {"HSE06": -0.3, "DD-PBE0": -0.29, "r²SCAN": -0.31, "PBEsol": -0.28}, "principal_values_in_HSE06_MHz": [7.39, 7.02, 6.29], "axis_of_b_in_HSE06": "0.76 0.64 0.00", "quadrupole_coupling_eQVzz/h_MHz": {"HSE06": 37.1, "DD-PBE0": 37.2, "r²SCAN": 37.5, "PBEsol": 37.7}, "η_in_HSE06": 0.95}, {"nucleus": "¹⁷O", "count": 1, "place_Å": "-1.74 -4.31 -0.26", "from_the_nearest_atom_with_the_most_spin_Å": 2.89, "neighbours": "3 Zr at 2.03 to 2.18 Å", "spin_on_each_atom": {"HSE06": 0.025, "DD-PBE0": 0.028, "r²SCAN": 0.035, "PBEsol": 0.045}, "spin_in_its_sphere_in_HSE06": {"s": 0.001, "p": 0.023}, "isotropic_a_MHz": {"HSE06": -2.31, "DD-PBE0": -2.21, "r²SCAN": -3.13, "PBEsol": -1.56}, "core's_part_of_a_in_HSE06_MHz": 1.92, "axial_b_MHz": {"HSE06": -2.39, "DD-PBE0": -2.58, "r²SCAN": -3.08, "PBEsol": -3.62}, "principal_values_in_HSE06_MHz": [-7.09, 0.16, 0.0], "axis_of_b_in_HSE06": "0.43 0.90 0.01", "quadrupole_coupling_eQVzz/h_MHz": {"HSE06": -0.97, "DD-PBE0": -0.99, "r²SCAN": -1.06, "PBEsol": -1.04}, "η_in_HSE06": 0.55}], "agreement_between_methods": {"about": "Each is against HSE06. The overlap is 1 − Σ|s − s′|/Σ(|s| + |s′|) over all atoms, and is 1 where their spins are the same. The counts and the mean are over the shells above that have a principal value of 5 MHz or more in HSE06, and the mean is of the changes' sizes, in the principal value whose axis lies nearest to that of HSE06's largest. DD-PBE0 has nearly HSE06's share of exact exchange in this host, so their agreement is little test.", "DD-PBE0": {"overlap_of_the_atoms'_spins": 0.98, "shells_with_the_same_sign_of_a": "8 of 8", "same_strongest_shell": true, "mean_change_in_the_largest_principal_value_percent": 3}, "r²SCAN": {"overlap_of_the_atoms'_spins": 0.93, "shells_with_the_same_sign_of_a": "8 of 8", "same_strongest_shell": true, "mean_change_in_the_largest_principal_value_percent": 17}, "PBEsol": {"overlap_of_the_atoms'_spins": 0.81, "shells_with_the_same_sign_of_a": "8 of 8", "same_strongest_shell": true, "mean_change_in_the_largest_principal_value_percent": 26}}, "host_crystal": {"space_group": "P2_1/c", "primitive_cell_Å": ["5.1534 0.0000 -0.0098", "0.0000 5.2249 0.0000", "-0.8617 0.0000 5.2606"], "supercell_matrix": [[-1, -2, -1], [1, -2, 1], [-2, 1, 1]], "nearest_image_Å": 12.5}, "run_times": ["a rough start in PBEsol or PBEsol+U, an HSE06 relaxation, and the couplings in HSE06 and then in the three other methods, in VASP (144 atoms): 11,732 s on 16 vCPUs (Intel Xeon)."]}